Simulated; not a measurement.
{"formula": "HfTaNb6", "space_group": "Amm2", "property": "electric field gradients and quadrupole couplings", "method": {"name": "r²SCAN", "program": "dft", "known_error": "In our tests on 74 crystals, 83 quadrupole couplings of various elements lay typically 10% from the measured ones, and within 25% four times in five, though small ones can be far off."}, "notes": ["The gradients are for atoms at rest. Vzz is the tensor's principal value of largest size. A coupling is the size of eQVzz/h, for the isotope's tabulated quadrupole moment Q (Stone, IAEA, INDC(NDS)-0833, 2021). A site's number counts its element's sites in the structure's order.", "Spin–orbit coupling is left out, which can move the gradients at and beside Hf and Ta. In our tests it moved some heavy elements' by next to nothing, and Bi's in Bi₂Se₃ by over half."], "caution": "Some of these results are doubtful; see the notes after them.", "values": {"sites": {"Hf": {"Vzz_1e21_V_per_m2": -3.8, "asymmetry": 0.03, "isotope": "177Hf", "quadrupole_coupling_size_MHz": 310, "highest_NQR_line_MHz": 66.4}, "Ta": {"Vzz_1e21_V_per_m2": null}, "Nb1": {"Vzz_1e21_V_per_m2": -2.25, "asymmetry": 0.04, "Vzz_axis": "along c", "isotope": "93Nb", "quadrupole_coupling_size_MHz": 17.4, "highest_NQR_line_MHz": 2.91}, "Nb2": {"Vzz_1e21_V_per_m2": 2.25, "asymmetry": 0.03, "Vzz_axis": "along a", "isotope": "93Nb", "quadrupole_coupling_size_MHz": 17.4, "highest_NQR_line_MHz": 2.91}, "Nb3": {"Vzz_1e21_V_per_m2": 2.51, "asymmetry": 0.09, "Vzz_axis": "towards a neighbouring Hf", "isotope": "93Nb", "quadrupole_coupling_size_MHz": 19.4, "highest_NQR_line_MHz": 3.23}, "Nb4": {"Vzz_1e21_V_per_m2": -4.02, "asymmetry": 0.57, "Vzz_axis": "at 82° to its shortest bond (to Nb)", "isotope": "93Nb", "quadrupole_coupling_size_MHz": 31.1, "highest_NQR_line_MHz": 5.05}}}, "structure": {"cell": {"a": 4.627, "b": 6.722, "c": 9.512}, "sites": [["Hf", "2a", 0, 0, 0], ["Ta", "2b", 0.5, 0, 0.2344], ["Nb", "2a", 0, 0, 0.4899], ["Nb", "2b", 0.5, 0, 0.7492], ["Nb", "4d", 0, 0.2448, 0.7438], ["Nb", "4e", 0.5, 0.2334, 0.4927]], "relaxed_in": "r²SCAN", "starting_structure": "a calculated one from the Alexandria database"}, "ground_state": {"method": "r²SCAN", "program": "dft", "energy_above_hull_meV_per_atom": 38, "magnetic_order": "none"}, "notes_on_the_results": {"notes": ["In 10²¹ V/m², Vzz comes out as +0.4 (asymmetry 0.85) at Ta. That isn't given as a value, since it changes much with the k-points.", "By Löwdin's projections, Nb1's d orbitals hold 4.40 electrons, and dxy + dx²−y² − (dxz + dyz)/2 − dz² is +0.05, with z along the axis of Vzz; Nb3's d orbitals hold 4.38 electrons, and dxy + dx²−y² − (dxz + dyz)/2 − dz² is −0.02, with z along the axis of Vzz; Nb4's d orbitals hold 4.37 electrons, and dxy + dx²−y² − (dxz + dyz)/2 − dz² is +0.02, with z along the axis of Vzz. These counts move charge from anions to cations, so they compare only between sites with like neighbours, and to about 0.03 electron. A positive imbalance makes Vzz more positive, but uneven p orbitals, which aren't counted, often outweigh it.", "At Hf, a coarser mesh of k-points may change the gradient by up to a quarter, or by 0.04 × 10²¹ V/m² where it is small.", "Where the asymmetry is near 1, Vzz's sign and axis say little."]}, "run_times": {"this_property": ["r²SCAN single point with electric field gradients, 2 runs (8 atoms): 21 s (1,344 k-points) and 36 s (2,592 k-points) on 16 vCPUs (AMD EPYC).", "r²SCAN single point (8 atoms, 648 k-points): 45 s on 4 vCPUs (AMD EPYC).", "Together these used 18 vCPU-minutes."]}}